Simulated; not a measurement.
{"formula": "CaLaAl3O7", "space_group": "Cmm2", "property": "electronic permittivity and Born charges", "method": {"name": "HSE06 perturbation theory, with the ions held, on the structure from r²SCAN", "program": "dft", "known_error": "In our tests of HSE06 on 19 crystals without moments, the electronic permittivity was typically 2% from the measured one, and at worst 35% too low."}, "notes": ["The indices and the reflectance, at normal incidence, hold well below the gap and above the vibrations, and the polarisability is by Clausius and Mossotti's relation. A single permittivity is a mean over directions, and the single index and the reflectance follow from the mean electronic permittivity. The principal indices are listed lowest first, and the birefringence is their spread.", "Tensors have x along a and y in the plane of a and b, and a Born tensor is that of the atom at its site's listed position, with a row for each direction of the field. An element's sites are numbered in the structure's order.", "The structure's stability wasn't tested in HSE06.", "The remaining notes are on the crystal's structure and ground state.", "The gap in r²SCAN is typically 20 to 30% too narrow, by our tests."], "structure": {"cell": {"a": 10.894, "b": 11.169, "c": 5.151}, "sites": [["Ca", "4d", 0.1588, 0, 0], ["La", "4e", 0, 0.3353, 0.0237], ["Al", "4c", 0.25, 0.25, 0.5251], ["Al", "4d", 0.3523, 0, 0.5559], ["Al", "4e", 0, 0.1396, 0.4767], ["O", "2a", 0, 0, 0.3288], ["O", "2b", 0, 0.5, 0.6917], ["O", "4d", 0.3586, 0, 0.2191], ["O", "4e", 0, 0.1406, 0.813], ["O", "8f", 0.1238, 0.2151, 0.3284], ["O", "8f", 0.2126, 0.3755, 0.7154]], "relaxed_in": "r²SCAN", "starting_structure": "a calculated one from the Alexandria database"}, "values": {"electronic_permittivity": 3.01, "refractive_index": 1.74, "principal_refractive_indices": [1.72, 1.733, 1.755], "birefringence": 0.036, "reflectance_below_the_gap": 0.072, "electronic_polarisability_Å3_per_formula_unit": 15.0, "electronic_permittivity_tensor": [[2.96, 0, 0], [0, 3.08, 0], [0, 0, 3.0]], "born_charges_e": [{"site": "Ca", "mean": 2.43, "tensor": [[2.71, 0, -0.11], [0, 2.33, 0], [-0.14, 0, 2.27]]}, {"site": "La", "mean": 3.87, "tensor": [[3.3, 0, 0], [0, 4.43, -0.16], [0, -0.12, 3.88]]}, {"site": "Al1", "mean": 2.66, "tensor": [[2.95, -0.16, 0], [-0.25, 2.63, 0], [0, 0, 2.4]]}, {"site": "Al2", "mean": 2.45, "tensor": [[2.23, 0, -0.15], [0, 2.43, 0], [0.12, 0, 2.69]]}, {"site": "Al3", "mean": 2.47, "tensor": [[2.29, 0, 0], [0, 2.49, 0.08], [0, -0.08, 2.64]]}, {"site": "O1", "mean": -1.95, "tensor": [[-1.56, 0, 0], [0, -2.41, 0], [0, 0, -1.88]]}, {"site": "O2", "mean": -2.05, "tensor": [[-2.06, 0, 0], [0, -1.93, 0], [0, 0, -2.16]]}, {"site": "O3", "mean": -2.06, "tensor": [[-1.98, 0, 0.22], [0, -1.99, 0], [0.22, 0, -2.21]]}, {"site": "O4", "mean": -2.09, "tensor": [[-1.62, 0, 0], [0, -2.43, -0.28], [0, -0.29, -2.22]]}, {"site": "O5", "mean": -1.96, "tensor": [[-2.16, 0.04, -0.38], [0.04, -1.8, 0.27], [-0.36, 0.26, -1.93]]}, {"site": "O6", "mean": -1.9, "tensor": [[-1.87, 0.18, 0.04], [0.19, -2.06, -0.13], [0.12, -0.17, -1.78]]}]}, "ground_state": {"method": "r²SCAN", "program": "dft", "energy_above_hull_meV_per_atom": 13, "magnetic_order": "none"}, "run_times": {"this_property": ["HSE06 single point (24 atoms, 8 k-points): 14 s on 16 vCPUs (Intel Xeon).", "HSE06 DFPT permittivity and Born charges with their ground state (24 atoms, 8 k-points, further k-points of its own for the field's response): 39 s on 16 vCPUs (AMD EPYC).", "Together these used 14 vCPU-minutes."]}}